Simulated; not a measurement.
{"formula": "BaCu(TeO3)2", "space_group": "C2/c", "property": "effective masses", "method": {"name": "r²SCAN without spin–orbit coupling or phonons, as the bare bands' conductivity masses, averaged over each edge's carriers at 300 K", "program": "The DFT code and BoltzTraP2 26.3.1", "known_error": "We have no test on magnets or on bands as narrow as its electrons' and holes', whose masses depend strongly on the functional, and whose real carriers often hop as small polarons."}, "notes": ["A carrier's mass is the harmonic mean over directions.", "The distance to the next band is the least at one k-point, among the states within 0.1 eV of the edge.", "The masses are averaged over magnetic domains.", "The moments are held in their order, which a real crystal may have lost at 300 K. Another order, even of nearly the same energy, can halve or double a heavy mass.", "Values are capped at 50 mₑ. A heavier mass is only rough, and the interpolation's noise can make it far too light.", "The remaining notes are on the crystal's structure and ground state.", "r²SCAN binds monovalent Cu in oxides too weakly against divalent Cu and the metal, by about 0.1 eV for each Cu atom in our test against measurement. So it makes Cu₂O unstable against CuO and Cu, though the real one is stable.", "r²SCAN can choose the wrong magnetic order, or give one to a crystal that really has none."], "caution": "Some of these results are doubtful; see the notes after them.", "values": {"electron_mass_mₑ": "over 50", "electron_masses_by_direction_mₑ": {"along b": 37, "at 4° from a": "over 50", "at 4° from the normal to the ab plane": "over 50"}, "electron_density_of_states_mass_mₑ": 21, "effective_density_of_conduction_states_at_300_K_per_cm3": 2.4e+21, "distance_to_the_next_conduction_band_of_its_spin_eV": 0.01, "hole_mass_mₑ": "over 50", "hole_masses_by_direction_mₑ": {"along b": 48, "along a": "over 50", "along c": "over 50"}, "hole_density_of_states_mass_mₑ": 16, "effective_density_of_valence_states_at_300_K_per_cm3": 1.6e+21, "distance_to_the_next_valence_band_of_its_spin_eV": 0.0}, "structure": {"cell": {"a": 8.372, "b": 5.297, "c": 16.097, "beta": 90.08}, "sites": [["Ba", "4e", 0, 0.0359, 0.25], ["Cu", "4a", 0, 0, 0], ["Te", "8f", 0.1519, 0.4985, 0.4153], ["O", "8f", 0.0503, 0.187, 0.9016], ["O", "8f", 0.0342, 0.2964, 0.0709], ["O", "8f", 0.1882, 0.4373, 0.3042]], "relaxed_in": "r²SCAN", "starting_structure": "a calculated one from the Open Quantum Materials Database"}, "ground_state": {"method": "r²SCAN", "program": "dft", "energy_above_hull_meV_per_atom": 21, "magnetic_order": "antiferromagnetic"}, "notes_on_the_results": {"notes": ["Electrons: 36.6 mₑ along b, 330 at 4° from a and 2500 at 4° from the normal to the ab plane, with a harmonic mean of 98. Their density-of-states mass, with all bands and valleys, is 20.8 mₑ. At the edge's own wavevector, the next band of its spin lies 0.02 eV higher. Among the states within 0.1 eV of the edge, that vertical distance falls to about 0.01 eV.", "Holes: 48.3 mₑ along b, 54 along a and 3200 along c, with a harmonic mean of 76. Their density-of-states mass, with all bands and valleys, is 15.7 mₑ. At the edge's own wavevector, the next band of its spin lies 0.04 eV lower. Among the states within 0.1 eV of the edge, that vertical distance falls to zero.", "The gap of these bands, 1.79 eV, is well under HSE06's, 3.91, but HSE06 can overstate the gaps of such compounds, so either may be the nearer.", "The magnetic cell is twice as large as the crystal's primitive cell. That folds the bands, so the next band can be the same one, brought from another wavevector.", "The remaining notes are on the crystal's structure and ground state.", "Without a U, the gap in r²SCAN of a compound with moments on an open d shell can be several times too narrow."]}, "run_times": {"this_property": ["r²SCAN single point with band energies, 6 runs (40 atoms, 60 k-points, spin-polarised): from 83 s (bands at 40 k-points) to 3.7 min (bands at 160 k-points) on 16 vCPUs (AMD EPYC), summing to 17 min.", "BoltzTraP2, band interpolation and Boltzmann transport (40 atoms, 14 bands, 42 irreducible k-points): 4 s on 4 vCPUs (Intel Xeon).", "Together these used 4.6 vCPU-hours."]}}